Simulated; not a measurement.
{"formula": "LaHP2O7·3H2O", "space_group": "Aea2", "property": "band gap under pressure", "method": {"name": "r²SCAN+rVV10, from cells of slightly less and more volume with the shape and atoms relaxed, at 0 K", "program": "dft", "known_error": "In our tests of r²SCAN on nine mostly stiff crystals without moments, the gap's dE/d ln V was on average 1.0 eV from the measured one and its dE/dP 7 meV per GPa, though a soft crystal's error per GPa can be many times that."}, "notes": ["The remaining notes are on the crystal's structure and ground state.", "The gap in r²SCAN+rVV10 is typically 20 to 30% too narrow, by our tests."], "caution": "Some of these results are doubtful; see the notes after them.", "structure": {"cell": {"a": 13.551, "b": 18.192, "c": 6.769}, "sites": [["La", "8b", 0.0701, 0.2077, 0.0027], ["H", "8b", 0.0856, 0.3853, 0.0797], ["H", "8b", 0.0461, 0.3812, 0.861], ["H", "8b", 0.114, 0.0502, 0.772], ["H", "8b", 0.0848, 0.114, 0.6298], ["H", "8b", 0.1589, 0.0673, 0.2104], ["H", "8b", 0.2107, 0.1365, 0.2982], ["H", "8b", 0.2611, -0.0362, 0.2016], ["P", "8b", 0.1391, 0.4227, 0.503], ["P", "8b", 0.1648, 0.2694, 0.4958], ["O", "8b", 0.0386, 0.4039, 0.5808], ["O", "8b", 0.0451, 0.3566, 0.9891], ["O", "8b", 0.0968, 0.2559, 0.671], ["O", "8b", 0.0975, 0.273, 0.3146], ["O", "8b", 0.1178, 0.1034, 0.7545], ["O", "8b", 0.1412, 0.4505, 0.2918], ["O", "8b", 0.1478, 0.1182, 0.2499], ["O", "8b", 0.1933, 0.4782, 0.6424], ["O", "8b", 0.2097, 0.3517, 0.5196], ["O", "8b", 0.2475, 0.2201, 0.9792]], "relaxed_in": "r²SCAN+rVV10", "starting_structure": "a measured one from the Crystallography Open Database"}, "values": {"gap_slope_with_pressure_meV_per_GPa": null, "gap_slope_with_log_volume_eV": null, "least_direct_gap_slope_with_log_volume_eV": null, "hydrostatic_bulk_modulus_GPa": null}, "ground_state": {"method": "r²SCAN+rVV10", "program": "dft", "energy_above_hull_meV_per_atom": 19, "band_gap_eV": 5.78, "magnetic_order": "none"}, "notes_on_the_results": {"notes": ["Under pressure the cell's shape doesn't follow smoothly, so the numbers that follow may be far off, and don't count as results. With 2% less and more volume (steps of 0.02 in ln V), and the shape and atoms relaxed, the pressure changes by +0.89 and −0.79 GPa, which is a bulk modulus of 42.1 GPa. Each 1% of volume changes a by 0.31%, b by 0.32% and c by 0.38%. The r²SCAN+rVV10 gap changes by +80 meV when squeezed and by −87 meV when stretched, so dE/d ln V is −4.19 eV and dE/dP is 99.5 meV per GPa. The gap stays direct, so the least direct gap has nearly the same slope.", "Its elastic constants didn't settle whether the structure is mechanically stable, and these results are for it with its symmetry kept."]}, "run_times": {"this_property": ["r²SCAN+rVV10 relaxation in a fixed cell, 8 runs (80 atoms, 48 k-points): from 57 s (1 step) to 5.0 min (11 steps) on 16 vCPUs, summing to 28 min.", "r²SCAN+rVV10 single point with band energies, 3 runs (80 atoms, 12 k-points, bands at 46 k-points): 56 s to 2.1 min each on 16 vCPUs (Intel Xeon), summing to 4.3 min.", "Together these used 8.6 vCPU-hours."]}}